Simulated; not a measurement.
{"formula": "CaScCu4", "space_group": "F-43m", "property": "Bader charges", "method": {"name": "r²SCAN, with Bader's analysis of the density", "program": "our DFT code", "known_error": "In our tests on over 100 crystals, our DFT code's and VASP's mean charges of an element differed by 0.01 e in the median, and by about 0.3 e at most, in perchlorates, where our DFT code's match a calculation with all the electrons."}, "notes": ["A Bader charge is not an oxidation state: in a salt it's usually smaller, and in an alloy it also counts how the atoms share the space.", "Our own script averages the atoms' charges, and gives any maximum of the density on a bond between two like atoms of a non-metal or metalloid to those atoms.", "Electrons between the atoms, as in an electride, count as an atom's unless the density has a maximum there."], "structure": {"cell": {"a": 7.242}, "sites": [["Ca", "4a", 0, 0, 0], ["Sc", "4c", 0.25, 0.25, 0.25], ["Cu", "16e", 0.6244, 0.6244, 0.6244]], "relaxed_in": "r²SCAN", "starting_structure": "a calculated one from the Alexandria database"}, "values": {"mean_charges_e": {"Ca": 1.27, "Sc": 1.45, "Cu": -0.68}, "mean_basin_volumes_Å3": {"Ca": 12.6, "Sc": 12.7, "Cu": 17.4}}, "ground_state": {"method": "r²SCAN", "program": "our DFT code", "energy_above_hull_meV_per_atom": 97, "magnetic_order": "none"}, "run_times": {"this_property": ["Our DFT code, r²SCAN single point with Bader charges (6 atoms, 1,024 k-points): 17 s on 4 vCPUs (Intel Xeon)."]}}